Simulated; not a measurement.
{"formula": "CsZnVP6O18", "space_group": "P1", "property": "magnetic ground state among collinear orders", "method": {"name": "r²SCAN+U (U = 1 eV on V)", "program": "dft", "known_error": "On oxides and halides with a U in our tests, it told rightly whether a magnet has a net moment or is an antiferromagnet in 158 of 184, missed measured ordered moments by 0.3 μB on average, and gave an order to 10 of 11 that really have none. Its competing phases and elements may have used any of our builds. Put on one zero, their energies agreed within 0.13 meV per atom in nine of ten, but about one magnetic run in fifty ended in another state."}, "notes": ["The moments are spins alone, and a site's is that within a sphere whose radius is about 0.4 of its atom's shortest bond.", "In our tests on oxides, the gap in r²SCAN with a U missed measured ones by 0.5 eV on average, and was about as often too wide as too narrow."], "caution": "Some of these results are doubtful; see the notes after them.", "structure": {"cell": {"a": 6.338, "b": 8.385, "c": 8.45, "alpha": 104.52, "beta": 106.38, "gamma": 101.29}, "sites": [["Cs", "1a", -0.034, 0.0062, 0.0013], ["Zn", "1a", 0.436, 0.8234, 0.2534], ["V", "1a", 0.475, 0.281, 0.8276], ["P", "1a", 0.3359, 0.6424, 0.8442], ["P", "1a", 0.3663, 0.8751, 0.6307], ["P", "1a", 0.5403, 0.2319, 0.4459], ["P", "1a", 0.5681, 0.4656, 0.2325], ["P", "1a", 0.9589, 0.3295, 0.7469], ["P", "1a", 0.9471, 0.776, 0.3238], ["O", "1a", 0.0739, 0.5221, 0.764], ["O", "1a", 0.1034, 0.8512, 0.5278], ["O", "1a", 0.0927, 0.7675, 0.2139], ["O", "1a", 0.1366, 0.2365, 0.7808], ["O", "1a", 0.3556, 0.7039, 0.6837], ["O", "1a", 0.4414, 0.0281, 0.7927], ["O", "1a", 0.399, 0.5633, 0.2012], ["O", "1a", 0.3584, 0.7928, -0.0098], ["O", "1a", 0.4178, 0.2477, 0.5748], ["O", "1a", 0.4464, 0.08, 0.2868], ["O", "1a", 0.4961, 0.5338, 0.8703], ["O", "1a", 0.5514, 0.3158, 0.0824], ["O", "1a", 0.5106, 0.8741, 0.5202], ["O", "1a", 0.5551, 0.4019, 0.3936], ["O", "1a", 0.8114, 0.3264, 0.8567], ["O", "1a", 0.7775, 0.8743, 0.2925], ["O", "1a", 0.8267, 0.5844, 0.313], ["O", "1a", 0.8055, 0.2517, 0.5456]], "relaxed_in": "r²SCAN+U (U = 1 eV on V)", "starting_structure": "a calculated one from the Materials Project"}, "values": {"magnetic_order": "ferromagnetic", "kind_of_order_is_decided_in_this_method": false, "net_moment_μB_per_formula_unit": 2.0, "magnetisation_T": 0.058, "site_moments_μB": {"V": 1.57}, "list_of_orders": [{"order": "parallel spins", "energy_meV_per_magnetic_atom": 0}, {"order": "spins opposed in none of the V–V pairs at 6.34 Å, none at 8.38 Å and all at 8.45 Å", "energy_meV_per_magnetic_atom": 0.0}, {"order": "spins opposed in none of the V–V pairs at 6.34 Å, all at 8.38 Å and none at 8.45 Å", "energy_meV_per_magnetic_atom": 0.0}, {"order": "spins opposed in none of the V–V pairs at 6.34 Å, all at 8.38 Å and all at 8.45 Å", "energy_meV_per_magnetic_atom": 0.0}, {"order": "spins opposed in all of the V–V pairs at 6.34 Å, none at 8.38 Å and none at 8.45 Å", "energy_meV_per_magnetic_atom": 0.7}]}, "ground_state": {"method": "r²SCAN+U", "program": "dft", "energy_above_hull_meV_per_atom": 0}, "notes_on_the_results": {"notes": ["By their coarse meshes of k-points, the list's energies can be several meV off.", "The lowest orders that were compared lie within 1 meV per magnetic atom of each other, so in this method the crystal would order only below about 10 K, if at all, unless other pairs of spins couple more strongly.", "The magnetic order is undecided, since the lowest states are too close to rank with confidence. One of them has opposed spins and no net moment, and the values are for another.", "This is the lowest state found from nine collinear starts. The list's distances and energies, per V, are from rougher runs with fewer k-points, on the structure relaxed from parallel spins. With the full k-points, and relaxed only where that promised a gain, the best other state lies within 0.1 meV per V of it. In the rougher runs, an opposed order at +0.8 meV per V has a gap in r²SCAN+U that is 0.07 eV wider than parallel spins'. The list leaves out further states, from +0.8 up.", "The electrons with a U may settle in several states, and this is the lowest that a search found in this cell."]}}